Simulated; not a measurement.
{"material": "amorphous SiO₂/largely crystalline HfO₂ with an oxide layer of 50% Ge and 50% In", "family": "dipole layers between amorphous silica and largely crystalline hafnia", "design": {"dopant": "In", "codopant": "Ge", "share": 50}, "added_cations_1e14_per_cm2": {"Ge": 3.63, "In": 3.63}, "method": "Learned potentials made this structure. NEP89 quenched the two films, and PET-MAD relaxed them, and then, with every mass set to 25 u, melted the middle of the stack at 5000 K, held it at 3200 K for 4.5 ps, cooled it to 1400 K in 9 ps and then to 100 K, and relaxed it. r²SCAN at 500 eV (PAW, Γ point, dipole correction) then relaxed it for up to 12 steps, towards 0.12 eV/Å. Atoms tagged 0 stayed where the potentials put them, and those tagged 2 moved as one body. The undoped stacks' and crystalline oxides' values were calculated beforehand in the DFT code, with the same PAW files. A threshold shift is the vacuum step of a blank, which is the same stack with a layer of HfO₂, less this stack's.", "check_against_measurements": "This method missed its check: for six elements, differences between mean shifts were 0.32 V off, where 0.25 was allowed and predicting no change gives 0.44. That supports a large change's direction, and not its size. The other quantities are unchecked. No measured shift was compared for Ge. No measured shift was compared for In.", "limits": "There is no silicon channel, gate metal or fixed charge, and the layer was put at the interface by hand. The potentials have no explicit long-range electrostatics. PET-MAD's energies favour large dipoles more than r²SCAN's do, so it probably exaggerates differences between layers. The slab's free faces can set its gap. The melt's height is fixed by an assumed volume for each oxide, which the added thickness mostly repeats.", "note": "This is one small glass. Its step scatters from glass to glass by 0.6 to 1.2 V, depending on the layer, so only the mean of many is a prediction. A state's shares are as the DFT code divides it among the atoms, and another division would give other shares.", "zero_of_the_shifts": "The blank only adds HfO₂ to HfO₂, which should shift nothing, yet its vacuum step lies 0.26 ± 0.05 V from that of the stack with no layer, for an unknown cause. So the zero of these shifts is unsure by about that much, and those from the blank were mostly more negative than the measured ones. This layer's mean shift is negative from the blank and positive from the stack with no layer, so the calculation doesn't show which way it moves a threshold.", "threshold_shift_of_all_cells_V": {"mean": -0.031, "standard_error": 0.067, "cells": 126, "mean_from_the_stack_with_no_layer": 0.234}, "r2SCAN": {"vacuum_step_hafnia_less_silica_eV": -2.251, "slab_gap_eV": 3.163, "highest_filled_state_shares": {"Si": 0.03, "O": 0.95, "Hf": 0.01, "Ge": 0.01, "In": 0.0}, "lowest_empty_state_shares": {"Si": 0.03, "O": 0.54, "Hf": 0.05, "Ge": 0.04, "In": 0.34}, "threshold_shift_V": -0.15, "largest_force_left_eV_per_angstrom": 0.033, "dopants": {"Ge": {"effective_coordination_number": 3.95, "oxygen_bond_angstrom": 1.755, "share_of_its_oxygens_on_Si": 0.4, "share_of_its_oxygens_on_Hf": 0.47}, "In": {"effective_coordination_number": 4.78, "oxygen_bond_angstrom": 2.144, "share_of_its_oxygens_on_Si": 0.28, "share_of_its_oxygens_on_Hf": 0.78}}, "Si_O_Si_bridges": 40, "oxygens_on_one_Si": 16, "O_O_bonds": 0}, "structure_from_the_learned_potentials": {"cell_angstrom": [10.5, 10.5, 29.0], "elements": "Si O O O O O Si Si Si O O Si O O O O Si O Si O O Si Si O O O Si O O Si O O Si Si O Si O Si O O Si Si Si O O O O O Si O O O O O O O O O Si O O O Si O Si O Si O O O Si O Hf Hf Hf O O O O O O O O O O O O Hf Hf Hf O O Hf Hf Hf O Hf Hf O Hf Hf O O O O O Hf O O O Hf Hf O Hf O O O Hf O Hf O O O O O O O O Hf O O O O O O Hf Hf Hf O Hf O O O O O O Ge O O O O In Ge O O In In Ge O Ge O O O O In O", "tags": "1110001011101001010110000001010001111000110010010101001010110110100101012222112221122111111211222121212111221111211122122111122222122121222111221111111111111111111111", "positions_angstrom": [[1.557, 7.256, 16.197], [2.171, 5.762, 16.084], [4.526, 0.384, 9.887], [1.648, 9.165, 5.643], [3.771, 7.743, 5.265], [7.476, 1.032, 5.906], [2.388, 0.459, 12.92], [8.667, 5.42, 8.319], [6.775, 7.944, 14.837], [1.08, 6.202, 10.893], [6.792, 3.451, 15.218], [5.131, 8.196, 6.052], [9.283, 6.542, 12.598], [7.151, 5.95, 8.199], [3.136, 3.356, 7.208], [6.917, 8.763, 13.491], [9.757, 3.975, 6.296], [7.927, 6.839, 18.892], [4.71, 3.02, 7.18], [3.298, 10.218, 14.006], [2.025, 4.204, 9.449], [0.182, 9.459, 6.259], [2.316, 7.725, 5.961], [6.136, 0.165, 7.928], [9.752, 8.157, 5.921], [8.655, 4.036, 7.485], [6.038, 0.501, 6.368], [8.932, 5.332, 9.91], [9.465, 2.635, 5.491], [1.714, 4.679, 10.977], [4.958, 1.707, 6.242], [1.26, 6.576, 5.542], [10.224, 6.617, 6.106], [3.933, 9.555, 10.67], [2.755, 8.28, 15.84], [8.374, 0.81, 10.746], [9.934, 10.305, 15.897], [5.891, 5.716, 7.21], [1.317, 1.88, 8.51], [0.708, 3.971, 7.014], [5.716, 1.216, 9.133], [3.711, 3.414, 12.969], [0.189, 0.71, 8.668], [9.818, 6.382, 7.678], [6.785, 6.369, 14.384], [0.458, 9.828, 7.834], [9.933, 0.17, 5.543], [7.137, 1.469, 9.863], [9.016, 1.282, 6.259], [0.786, 0.539, 13.43], [6.062, 6.858, 6.036], [9.888, 0.511, 10.106], [9.345, 1.273, 7.88], [4.539, 5.926, 8.102], [3.614, 8.161, 9.821], [2.402, 7.455, 7.571], [9.574, 8.227, 17.76], [9.585, 5.311, 5.368], [9.545, 8.722, 16.208], [2.997, 4.473, 11.95], [4.741, 8.423, 7.622], [5.115, 9.164, 11.706], [4.151, 8.443, 16.625], [5.104, 2.772, 8.724], [6.43, 9.816, 12.39], [5.697, 9.625, 5.545], [1.774, 3.389, 8.079], [0.331, 4.001, 11.603], [5.662, 4.224, 6.61], [7.872, 4.313, 12.695], [3.788, 7.325, 8.378], [7.666, 9.945, 11.331], [4.54, 4.446, 23.295], [8.04, 9.698, 23.314], [6.289, 1.782, 22.199], [8.04, 0.666, 21.921], [2.744, 7.26, 20.025], [6.243, 9.613, 19.46], [6.291, 8.404, 23.683], [4.54, 3.193, 21.711], [8.043, 8.448, 21.728], [6.282, 4.47, 19.364], [8.194, 10.225, 18.117], [6.287, 5.593, 23.728], [6.286, 0.347, 23.735], [1.313, 7.3, 17.875], [6.472, 2.067, 20.022], [2.78, 5.852, 18.415], [4.457, 8.66, 19.605], [8.164, 3.416, 19.546], [1.12, 2.214, 18.063], [4.54, 0.666, 21.913], [7.134, 2.533, 13.209], [1.021, 3.448, 19.686], [4.539, 9.7, 23.31], [1.039, 0.667, 21.914], [1.039, 4.447, 23.301], [9.851, 6.087, 18.47], [4.542, 8.445, 21.727], [6.486, 0.816, 18.161], [8.038, 4.446, 23.299], [2.878, 4.546, 19.916], [2.789, 0.35, 23.731], [8.11, 2.213, 17.825], [4.63, 1.74, 18.365], [4.184, 7.36, 17.86], [2.791, 7.036, 22.208], [9.786, 3.154, 23.674], [9.786, 2.128, 20.007], [2.74, 2.052, 20.03], [4.53, 3.267, 19.589], [1.095, 8.753, 19.568], [9.792, 8.406, 23.684], [8.314, 8.801, 19.528], [9.78, 4.673, 19.992], [1.166, 10.077, 17.996], [8.04, 5.921, 21.915], [9.789, 1.784, 22.203], [8.624, 1.808, 14.604], [9.791, 7.037, 22.209], [2.791, 5.594, 23.728], [4.189, 9.791, 17.529], [9.173, 5.088, 15.134], [10.041, 7.319, 20.083], [2.865, 9.861, 19.825], [2.791, 3.154, 23.666], [1.035, 3.194, 21.717], [9.79, 0.349, 23.735], [2.79, 1.783, 22.197], [8.039, 3.194, 21.714], [2.856, 2.032, 12.836], [9.789, 5.594, 23.729], [1.041, 5.919, 21.915], [1.007, 4.815, 18.136], [1.04, 8.444, 21.727], [8.625, 3.42, 16.063], [1.039, 9.701, 23.31], [6.29, 7.036, 22.207], [6.288, 3.152, 23.668], [2.745, 0.847, 18.224], [3.936, 4.297, 17.587], [6.189, 0.788, 16.251], [4.541, 5.919, 21.91], [2.79, 8.406, 23.681], [6.073, 0.695, 13.202], [6.193, 5.98, 16.943], [10.252, 1.127, 14.702], [5.701, 7.017, 19.982], [8.642, 4.598, 17.765], [5.386, 8.346, 15.599], [0.19, 2.634, 15.608], [5.192, 4.616, 15.807], [9.945, 5.549, 11.303], [3.606, 3.9, 14.587], [8.082, 8.31, 15.696], [9.96, 0.798, 18.29], [2.08, 3.482, 16.179], [8.28, 5.614, 13.724], [0.19, 7.756, 15.506], [6.388, 6.081, 18.644], [2.989, 1.587, 16.266], [8.503, 1.82, 11.97], [5.27, 3.232, 12.728], [2.613, 10.151, 11.494], [4.601, 0.748, 15.088], [9.942, 9.874, 20.004]]}, "structure_after_r2SCAN": {"cell_angstrom": [10.5, 10.5, 29.0], "elements": "Si O O O O O Si Si Si O O Si O O O O Si O Si O O Si Si O O O Si O O Si O O Si Si O Si O Si O O Si Si Si O O O O O Si O O O O O O O O O Si O O O Si O Si O Si O O O Si O Hf Hf Hf O O O O O O O O O O O O Hf Hf Hf O O Hf Hf Hf O Hf Hf O Hf Hf O O O O O Hf O O O Hf Hf O Hf O O O Hf O Hf O O O O O O O O Hf O O O O O O Hf Hf Hf O Hf O O O O O O Ge O O O O In Ge O O In In Ge O Ge O O O O In O", "tags": "1110001011101001010110000001010001111000110010010101001010110110100101012222112221122111111211222121212111221111211122122111122222122121222111221111111111111111111111", "positions_angstrom": [[1.944, 6.784, 16.08], [2.545, 5.284, 15.99], [4.59, 0.332, 9.922], [1.648, 9.165, 5.643], [3.771, 7.743, 5.265], [7.476, 1.032, 5.906], [2.56, 0.193, 12.925], [8.667, 5.42, 8.319], [7.079, 7.563, 14.627], [1.271, 6.077, 10.987], [7.032, 3.007, 15.155], [5.131, 8.196, 6.052], [9.429, 6.28, 12.612], [7.151, 5.95, 8.199], [3.136, 3.356, 7.208], [7.102, 8.331, 13.243], [9.757, 3.975, 6.296], [8.398, 6.252, 18.963], [4.71, 3.02, 7.18], [3.513, 9.949, 13.967], [2.113, 4.175, 9.438], [0.182, 9.459, 6.259], [2.316, 7.725, 5.961], [6.136, 0.165, 7.928], [9.752, 8.157, 5.921], [8.655, 4.036, 7.485], [6.038, 0.501, 6.368], [9.019, 5.312, 9.897], [9.465, 2.635, 5.491], [1.857, 4.526, 11.0], [4.958, 1.707, 6.242], [1.26, 6.576, 5.542], [10.224, 6.617, 6.106], [4.029, 9.453, 10.639], [3.144, 7.791, 15.691], [8.416, 0.629, 10.676], [10.282, 9.815, 15.815], [5.891, 5.716, 7.21], [1.317, 1.88, 8.51], [0.708, 3.971, 7.014], [5.736, 1.208, 9.145], [3.884, 3.106, 12.908], [0.189, 0.71, 8.668], [9.818, 6.382, 7.678], [6.994, 5.966, 14.281], [0.458, 9.828, 7.834], [9.933, 0.17, 5.543], [7.157, 1.409, 9.916], [9.016, 1.282, 6.259], [0.961, 0.151, 13.364], [6.062, 6.858, 6.036], [9.931, 0.397, 10.07], [9.345, 1.273, 7.88], [4.539, 5.926, 8.102], [3.63, 8.087, 9.818], [2.402, 7.455, 7.571], [9.838, 7.636, 17.55], [9.585, 5.311, 5.368], [9.896, 8.208, 16.026], [3.139, 4.199, 11.94], [4.741, 8.423, 7.622], [5.217, 8.961, 11.613], [4.519, 7.991, 16.492], [5.104, 2.772, 8.724], [6.584, 9.492, 12.266], [5.697, 9.625, 5.545], [1.774, 3.389, 8.079], [0.435, 3.856, 11.53], [5.662, 4.224, 6.61], [8.004, 3.97, 12.6], [3.788, 7.325, 8.378], [7.729, 9.712, 11.136], [5.03, 3.898, 23.17], [8.53, 9.15, 23.189], [6.779, 1.233, 22.074], [8.53, 0.118, 21.796], [3.208, 6.745, 19.906], [6.704, 9.049, 19.302], [6.781, 7.856, 23.558], [5.03, 2.645, 21.586], [8.533, 7.9, 21.603], [6.77, 3.936, 19.264], [8.666, 9.744, 18.036], [6.777, 5.045, 23.603], [6.776, -0.201, 23.61], [1.706, 6.826, 17.756], [6.952, 1.529, 19.917], [3.225, 5.359, 18.31], [4.916, 8.136, 19.477], [8.635, 2.88, 19.442], [1.563, 1.722, 17.944], [5.03, 0.117, 21.788], [7.276, 2.207, 13.159], [1.487, 2.939, 19.575], [5.029, 9.152, 23.185], [1.529, 0.119, 21.789], [1.529, 3.899, 23.176], [10.297, 5.57, 18.366], [5.032, 7.897, 21.602], [6.937, 0.296, 18.042], [8.528, 3.898, 23.174], [3.326, 4.038, 19.814], [3.279, -0.198, 23.606], [8.499, 1.719, 17.699], [5.092, 1.243, 18.27], [4.581, 6.888, 17.698], [3.281, 6.488, 22.083], [10.276, 2.606, 23.549], [10.256, 1.583, 19.88], [3.198, 1.536, 19.908], [5.001, 2.785, 19.464], [1.594, 8.254, 19.477], [10.282, 7.858, 23.559], [8.786, 8.277, 19.396], [10.256, 4.137, 19.889], [1.634, 9.564, 17.888], [8.53, 5.373, 21.79], [10.279, 1.236, 22.078], [8.838, 1.368, 14.548], [10.281, 6.489, 22.084], [3.281, 5.046, 23.604], [4.553, 9.328, 17.395], [9.408, 4.634, 15.016], [10.545, 6.805, 19.948], [3.347, 9.356, 19.736], [3.281, 2.606, 23.541], [1.525, 2.646, 21.592], [10.28, -0.199, 23.61], [3.28, 1.235, 22.072], [8.529, 2.646, 21.589], [2.932, 1.789, 12.872], [10.279, 5.046, 23.604], [1.531, 5.371, 21.79], [1.466, 4.311, 18.024], [1.53, 7.896, 21.602], [8.906, 2.964, 15.972], [1.529, 9.153, 23.185], [6.78, 6.488, 22.082], [6.778, 2.604, 23.543], [3.198, 0.371, 18.12], [4.455, 3.884, 17.54], [6.583, 0.221, 16.155], [5.031, 5.371, 21.785], [3.28, 7.858, 23.556], [6.298, 0.32, 13.185], [6.687, 5.546, 16.847], [10.445, 0.684, 14.642], [6.08, 6.457, 19.831], [9.087, 4.093, 17.674], [5.753, 7.961, 15.47], [0.446, 2.165, 15.565], [5.519, 4.307, 15.7], [10.108, 5.434, 11.237], [3.907, 3.578, 14.522], [8.474, 7.888, 15.356], [10.431, 0.286, 18.14], [2.368, 3.026, 16.058], [8.499, 5.212, 13.649], [0.584, 7.272, 15.368], [6.87, 5.551, 18.546], [3.425, 1.234, 16.208], [8.656, 1.484, 11.986], [5.415, 2.825, 12.579], [2.72, 9.977, 11.47], [4.958, 0.339, 15.019], [10.416, 9.329, 19.869]]}, "run_times": ["melt and quench of 2 cells with the learned potential PET-MAD, 64 runs (166 atoms): 2,093 to 8,731 s each on 4 vCPUs (AMD EPYC, Intel Xeon).", "r²SCAN relaxation, 128 runs (166 atoms): 123 to 1,197 s each on 16 vCPUs (AMD EPYC, Intel Xeon).", "HSE06 single point, 4 runs (166 atoms): 577 to 977 s each on 16 vCPUs (AMD EPYC, Intel Xeon)."]}